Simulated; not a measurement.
{"formula": "Mg3Cu4Ga2", "space_group": "C2/m", "property": "plasma frequency and Fermi velocity", "method": {"name": "r²SCAN", "program": "The DFT code and BoltzTraP2 26.3.1", "known_error": "In our tests on 28 metals, its plasma frequencies missed the measured ones by 13% in the median and were mostly too high, most of all in the magnets Fe and FeSn, at 1.7 and 2.6 times the measured."}, "notes": ["BoltzTraP2 interpolated the bands from 8258 irreducible k-points. The sums over the Fermi surface are at 300 K, without spin–orbit coupling. The plasma frequency is Drude's, unscreened. All electrons are taken to have one mean free path λ, which isn't calculated. Correlations that make electrons heavier are left out."], "values": {"plasma_frequency_eV": 6.07, "rms_fermi_velocity_1e5_m_per_s": 9.67, "resistivity_times_mean_free_path_1e-16_ohm_m2": 13.5, "lowest_plasma_frequency_eV": 4.89, "highest_plasma_frequency_eV": 6.9, "resistivity_times_mean_free_path_along_best_axis_1e-16_ohm_m2": 11.1, "resistivity_times_mean_free_path_along_worst_axis_1e-16_ohm_m2": 18.8}, "structure": {"cell": {"a": 9.109, "b": 4.13, "c": 7.728, "beta": 98.85}, "sites": [["Mg", "2a", 0, 0, 0], ["Mg", "4i", 0.3859, 0, 0.6144], ["Cu", "4i", 0.0922, 0, 0.6296], ["Cu", "4i", 0.2737, 0, 0.9166], ["Ga", "4i", 0.2993, 0, 0.2372]], "relaxed_in": "r²SCAN", "starting_structure": "a calculated one from the Alexandria database"}, "ground_state": {"method": "r²SCAN", "program": "dft", "energy_above_hull_meV_per_atom": 94, "magnetic_order": "none"}, "notes_on_the_results": {"notes": ["The plasma frequency is 6.90 eV along b, 6.26 at 5° from the normal to the ab plane and 4.89 at 5° from a, with a root mean square of 6.07. On their own k-mesh, these sums have 0.24 states per eV and atom at the Fermi level.", "The resistivity times λ is 11.1 × 10⁻¹⁶ Ω m² along b, 12.5 at 5° from the normal to the ab plane and 18.8 at 5° from a, with a harmonic mean of 13.5."]}, "run_times": {"this_property": ["r²SCAN single point with band energies, 16 runs (9 atoms, 300 k-points): from 8 s (bands at 163 k-points) to 44 s (bands at 1,376 k-points) on 16 vCPUs, summing to 5.7 min.", "BoltzTraP2, band interpolation and Boltzmann transport, 4 runs (9 atoms, 6 bands): from 11 s (404 irreducible k-points) to 55 s (2,993 irreducible k-points) on 4 vCPUs (AMD EPYC), summing to 93 s.", "BoltzTraP2, band interpolation and Boltzmann transport (9 atoms, 6 bands, 8,258 irreducible k-points): 3.7 min on 32 vCPUs (AMD EPYC).", "Together these used 3.6 vCPU-hours."]}}